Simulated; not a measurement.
{"material": "amorphous Bi₂₈Ti₇Te₆₅ oxide", "nominal_atomic_percent": {"Bi": 9.79, "O": 65.03, "Te": 22.73, "Ti": 2.45}, "how_its_cells_were_made": "The learned potential PET-MAD-S 1.6 cooled 6 melts of about 102 atoms (starting temperature 3400 to 4100 K) at 75 to 89 K/ps, with its pressure corrected to DFT's, to 45% of their starting temperature, and then to 300 K in a few ps. VASP, in r²SCAN+rVV10 without spin, then relaxed each glass's atoms and volume at 0 K. Springs kept the hot anions from pairing. So fast a quench leaves more disorder than a real glass has, and the composition may really crystallise or unmix.", "cell": "Number 6 of 6. One cell's values scatter about the glass's.", "atoms_in_the_cell": {"Bi": 10, "O": 67, "Te": 23, "Ti": 3}, "structure": {"method": "A learned potential's quench, last relaxed in r²SCAN+rVV10 by our DFT code.", "cubic_cell_side_angstrom": 11.972, "positions_angstrom": {"Bi": [[5.13, 2.81, 0.18], [9.95, 6.13, 3.18], [9.49, 9.29, 1.61], [0.07, 7.26, 0.16], [4.04, 7.39, 11.17], [2.49, 0.97, 2.14], [11.9, 11.53, 6.85], [2.83, 3.98, 6.15], [4.95, 7.85, 6.58], [7.67, 2.12, 9.28]], "O": [[1.6, 11.32, 1.11], [11.39, 9.51, 0.66], [10.2, 11.52, 2.4], [0.53, 6.06, 1.89], [8.6, 10.16, 11.58], [4.51, 8.73, 1.7], [5.09, 9.91, 8.14], [8.55, 5.45, 7.08], [5.66, 6.35, 8.1], [1.07, 5.31, 4.63], [8.29, 10.38, 4.0], [5.27, 2.71, 9.89], [11.14, 11.66, 11.13], [6.47, 9.24, 5.3], [4.29, 8.77, 4.25], [4.6, 0.11, 5.87], [11.51, 1.65, 6.15], [7.3, 7.83, 7.07], [1.8, 6.11, 11.02], [3.28, 1.31, 11.75], [0.93, 10.26, 5.25], [5.65, 10.92, 3.09], [11.23, 5.05, 11.35], [6.04, 8.25, 10.3], [6.88, 4.37, 8.82], [2.81, 3.64, 10.44], [0.39, 1.06, 3.27], [9.25, 3.83, 4.96], [1.27, 3.4, 7.66], [9.91, 3.06, 9.86], [11.6, 1.4, 8.72], [8.73, 2.59, 7.38], [2.06, 8.21, 0.78], [7.05, 3.83, 0.94], [1.94, 2.49, 4.96], [2.99, 4.88, 1.17], [10.66, 11.36, 4.9], [4.94, 1.11, 1.87], [0.68, 1.98, 11.03], [4.43, 2.64, 6.99], [7.87, 5.53, 3.05], [1.22, 3.48, 2.6], [6.07, 3.78, 3.63], [5.08, 5.39, 10.72], [10.27, 2.32, 0.22], [9.85, 7.86, 8.12], [1.02, 9.19, 10.47], [1.7, 11.57, 10.24], [2.7, 6.76, 6.37], [2.7, 7.0, 3.23], [9.76, 4.31, 1.81], [8.65, 7.66, 4.52], [0.53, 8.82, 7.64], [7.73, 0.54, 2.18], [11.88, 6.3, 6.78], [2.04, 0.08, 6.76], [6.5, 1.19, 11.75], [10.97, 8.98, 3.41], [9.9, 7.19, 1.37], [2.86, 11.57, 3.8], [3.09, 7.74, 9.23], [3.8, 9.79, 10.67], [9.17, 0.44, 9.8], [5.52, 6.03, 5.34], [7.76, 10.09, 8.95], [6.55, 0.96, 7.73], [3.56, 4.59, 3.9]], "Te": [[4.7, 0.88, 7.6], [5.89, 9.1, 3.31], [0.28, 2.73, 4.09], [4.92, 4.46, 9.12], [7.92, 3.82, 6.22], [7.89, 3.67, 2.6], [8.96, 0.13, 3.7], [5.91, 10.05, 9.81], [1.14, 7.04, 5.45], [5.2, 5.47, 3.58], [9.68, 4.09, 11.7], [11.87, 10.64, 3.53], [7.56, 6.44, 8.43], [6.21, 11.86, 1.21], [1.68, 4.39, 11.75], [2.29, 1.45, 10.16], [8.34, 8.97, 5.75], [11.43, 2.92, 7.6], [9.37, 10.51, 9.94], [2.5, 9.56, 9.29], [2.75, 8.73, 2.45], [11.6, 7.38, 8.39], [3.0, 10.92, 5.53]], "Ti": [[1.94, 5.26, 2.72], [0.62, 10.67, 11.7], [10.84, 1.48, 10.61]]}}, "density": {"method": "The volume that VASP's r²SCAN+rVV10 gave after the learned potential's quench.", "known_error": "It was 4% from the measured density (root mean square) in 45 oxide glasses and dense films.", "g_per_cm3": 6.04}, "thermal_conductivity": {"method": "Calculated by the harmonic theory of Allen and Feldman, in r²SCAN+rVV10 without spin, by our plane-wave PAW DFT code. That relaxed the cell's atoms again at its volume, to 0.003 eV/Å, and found its force constants by perturbation theory, at 500 eV and Γ. They were interpolated to 4×4×4 wavevectors, with the long-ranged forces of the Born charges. A mode's diffusivity sums its couplings to the others by the heat flux, and we gave that sum's delta function a Gaussian's standard deviation of 0.87 meV, which is four spacings of the lower half of the modes. The modes have Bose–Einstein statistics, and the structure is frozen at every temperature. Anharmonicity, the long free paths of sound waves, any electrons' heat and a film's interfaces are left out.", "known_error": "It usually reads low, and it failed its check on films. For about 55 bulk oxide glasses at room temperature, it gave a median 0.8 of the measured value, and 0.65 to 1.1 for eight in ten. About a quarter of those were measured as diffusivities, which we multiplied by our own heat capacities. For 19 oxide and nitride films the median was 0.8 too, but that range was 0.5 to 1.6, and it predicted the changes between one laboratory's films no better than assuming none. In–Zn and In–Ga–Zn oxides read 0.45 to 0.75, and no oxide of Hf or Zr could be checked. Other temperatures are nearly unchecked, and the cold values can be much lower still, as Si₃N₄'s was at 100 K.", "at_300_k_w_per_m_k": 0.467, "along_x_y_and_z_at_300_k_w_per_m_k": [0.491, 0.478, 0.433], "by_temperature_w_per_m_k": {"100 K": 0.264, "150 K": 0.341, "200 K": 0.397, "250 K": 0.438, "300 K": 0.467, "400 K": 0.505, "500 K": 0.526, "600 K": 0.539}}, "dielectric_response": {"method": "Perturbation theory in r²SCAN+rVV10 by our DFT code, on a shifted 2×2×2 mesh, with the ions' part from the harmonic modes at Γ. One soft mode can dominate that part in a cell.", "known_error": "These weren't themselves checked against measurements. In 356 oxide cells both constants were a median 2% above those of a method in VASP, whose static constant erred by about 25% against measured oxides. That one was 1.6 to 1.8 times too high for five of nine films with much La or Zr, and only 0.4 to 0.6 of the four highest measured constants, those of Nb₂O₅, SrTa₂O₆, LaLuO₃ and a bismuth borate.", "electronic_dielectric_constant": 4.52, "static_dielectric_constant": 25.0, "mean_born_charges_e": {"Bi": 4.47, "O": -2.24, "Te": 3.91, "Ti": 5.23}}, "run_times": ["r²SCAN+rVV10 relaxation, perturbation theory with a field and Allen–Feldman sums in our DFT code (103 atoms): 955 s on 16 vCPUs (AMD EPYC)."]}